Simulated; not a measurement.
{"formula": "Zr2V2FeCo", "space_group": "Amm2", "property": "orbital make-up of the electronic states", "method": {"name": "r²SCAN, with Löwdin's projections of the states", "program": "our DFT code", "known_error": "In our tests on 61 crystals, our DFT code and VASP agreed within 0.05 eV on a centre and 1 point on a share nine times in ten, but another choice of orbitals often changes a share by 10 to 60% of itself, and typically moves a centre by 0.1 eV, or by 0.3 for an early metal's d and 0.7 for a metal's p."}, "notes": ["Our DFT code projects the states on free atoms' orbitals, made orthogonal by Löwdin's method, and our own script averages over energy, so counts and shares are approximate.", "A shell's centre is the mean energy of the middle 80% of its filled states, over all its element's atoms, and its marks are the means around their 10% and 90% points. Its count includes its share of the bonds, so a formally empty shell has one too.", "Energies are from the Fermi level, and states are counted down to −12 eV, or −17 for Zr 4d and V 3d. A shell may have gaps between its marks, so its centre is a mean and needn't be a level. Weight in a distant band can pull a mark far out, and the centre too.", "Densities of states are of both spins, and are converged to about 5%, except beside narrow peaks and in dips. Those at the Fermi level are averaged over about 0.1 eV, so beside a steep edge they take in its tail.", "The rest of the states lies in shells that aren't named, such as most elements' outer s, or in no orbital, as between the atoms. Most metals' empty p shells aren't projected on, so their neighbours' counts and shares take in part of that weight.", "The remaining notes are on the crystal's structure and ground state.", "r²SCAN puts the magnetic metals Cr, Fe and Co too low in energy beside many of their compounds, so one that has been made can seem unstable, most of all where that element is among its competing phases.", "r²SCAN can give a metal moments that are too large, or that the real one lacks, and can choose the wrong order."], "values": {"filled_shells": {"Zr 4d": {"electrons_per_atom": 3.2, "centre_eV": -1.75, "lower_mark_eV": -3.8, "upper_mark_eV": -0.4}, "V 3d": {"electrons_per_atom": 4.0, "centre_eV": -1.44, "lower_mark_eV": -3.2, "upper_mark_eV": -0.3}, "Fe 3d": {"electrons_per_atom": 6.7, "centre_eV": -2.61, "lower_mark_eV": -3.9, "upper_mark_eV": -0.9}, "Co 3d": {"electrons_per_atom": 7.8, "centre_eV": -2.36, "lower_mark_eV": -3.8, "upper_mark_eV": -0.9}}, "states_at_the_fermi_level_per_eV_per_atom": 0.87, "mean_states_per_eV_per_atom_in_ranges_from_the_fermi_level": {"−1.5 to 0 eV": 1.39, "−0.3 to 0 eV": 1.0, "0 to 0.3 eV": 0.87, "0 to 1.5 eV": 1.07}, "shares_at_the_fermi_level_percent": {"V 3d": 37, "Zr 4d": 23, "Co 3d": 15, "Fe 3d": 11, "the rest": 14}, "states_at_the_fermi_level_per_eV_per_atom_of_its_element": {"Zr 4d": 0.61, "V 3d": 0.97, "Fe 3d": 0.55, "Co 3d": 0.8}}, "structure": {"cell": {"a": 8.166, "b": 5.189, "c": 8.801}, "sites": [["Zr", "4c", 0.1994, 0, 0], ["Zr", "4c", 0.3162, 0, 0.3334], ["V", "2a", 0, 0, 0.493], ["V", "2b", 0.5, 0, 0.8243], ["V", "4d", 0, 0.2493, 0.251], ["Fe", "4c", 0.2572, 0, 0.6642], ["Co", "4e", 0.5, 0.2475, 0.0733]], "relaxed_in": "r²SCAN", "starting_structure": "a calculated one, made by putting other elements into a structure from the Materials Project or the Crystallography Open Database and relaxing it with the learned potential PET-OMat"}, "ground_state": {"method": "r²SCAN", "program": "our DFT code", "energy_above_hull_meV_per_atom": 52, "magnetic_order": "antiferromagnetic"}, "notes_on_the_results": {"notes": ["Within 1.5 eV of the Fermi level the density of states, per eV and atom and averaged over about 0.1 eV, is highest (1.88) at −1.25 eV. Within 1.5 eV of the Fermi level it is lowest (0.82) at +0.10 eV."]}, "run_times": {"this_property": ["Our DFT code, r²SCAN single point with density of states (24 atoms, 140 k-points, 832-point k-mesh for the density of states, spin-polarised): 11 min on 16 vCPUs (AMD EPYC)."]}}